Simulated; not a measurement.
{"step": "Hf(N(CH3)2)* → Hf(CH3NCH2)* + H*", "face": "HfN(100)", "about": "Part of a network of reactions for the thermal atomic layer deposition of HfN on itself. The slab was cut from the crystal at rev-vdW-DF2's lattice (a = 4.529 Å), and is 6.9 Å thick, with its lowest 50% of atoms held and Hf and N outermost. In rev-vdW-DF2 it had the lowest surface energy of 6 endings with the film's own formula, of 6 low-index faces that aren't polar, each in its smallest cell. In rev-vdW-DF2's tests of this slab with Cl, CO and an adatom, a finer k-mesh than the energies' moved an energy of adsorption by up to 0.02 eV (1.1%), a wider cell (where the site was the same) by 0.01 eV (0.6%), and more held layers by 0.07 eV (3.0%), where the percentages are of those energies' mean size. Its low work function can bring the program's warning of density in the vacuum, but 7.5 Å more vacuum moved the energies of NH₃, NH₂ and Br by at most 0.001 eV (0.1% of their binding). Vibrations are taken on a rigid slab, so by the reduced mass the stretch of a bond to one of its N, other than H's, can be a quarter or more too low.", "method": "Plane-wave PAW DFT in our DFT code. rev-vdW-DF2 made the structures and vibrations, from starts that learned potentials proposed, and r²SCAN+rVV10, optB88-vdW and RPBE are single points on those structures. optB88-vdW is close kin to rev-vdW-DF2, so their agreement shows little, and RPBE has no dispersion, so it binds large fragments too weakly. A star marks what is adsorbed. Each fragment is alone in its cell on a clean face, where a film that grows is crowded and rough. Energies are electronic, with no zero-point energy unless they say so. The slab is Hf40N40, with its lowest 40 atoms held, in a cell of 1.03 nm² by 25 Å, with a dipole correction. Its k-mesh is 2×2 shifted for structures and 3×3 for energies, which are extrapolated from a Gaussian smearing of 0.2 eV. Each energy had a search for lower electronic states. rev-vdW-DF2's also tested for a magnet, and the other methods have spin only where it found one. Wavenumbers are with the slab held still, so by the reduced mass the stretch of a bond to one of its atoms is too low, by up to about half where that atom is much the lighter. Reactants and products are each at their lowest found, and apart, from runs that aren't among those timed here. Atoms count as bonded within 1.22 times the sum of their covalent radii plus 0.1 Å, and hollows of different stacking aren't told apart.", "search": "The learned potential PET-MAD began 18 scans and 40 guesses with the bonds half made, and refined the lowest, which it also tried at 24 other places. Another learned potential climbed from 32 copies of the lowest tops. DFT tried 2 of the lowest paths, and a lower one may exist. Moves between sites and conformers are taken to be faster than the step. One calculator jumped between all these structures, which is the likely cause of any warning on its trajectory's energy.", "known_errors": ["Against 15 barriers of small molecules on Ru, Rh, Ir and NiAl, derived from measurements (three are those of functionals that match molecular beams, one of them RPBE), the mean absolute error was 0.41 eV (46% of the mean size) in rev-vdW-DF2, 0.50 (55%) in r²SCAN+rVV10, 0.35 (39%) in optB88-vdW and 0.16 (18%) in RPBE. On average rev-vdW-DF2 put the 7 from the gas 0.56 eV (77%) too low, the 5 splittings on the surface 0.29 eV (31%) too low and the 3 recombinations 0.28 eV (22%) too high. In rev-vdW-DF2, 29 differences between them of over 0.2 eV (0.87 on average) were 58% off, and 86% had the right sign. So rev-vdW-DF2 missed our pass mark (0.2 eV and 25%, with differences under 50% off and 85% right in sign). RPBE met it. Trends between faces are barely tested. No measured case had a halogen, a precursor or a large ligand, or was on Mo or a silicide.", "In all 26 whole reactions that were checked against tabulated enthalpies (of metal halides, carbonyls and RuO₄), all four methods put the way from the gaseous precursor to the film too far uphill, by a mean 1.6 to 1.9 eV a molecule (47% to 57% of the mean size). Their spread doesn't show this error, and how it's shared among the steps is unknown.", "A random 162 steps were searched again on PET-MAD alone, about three times as hard and from another seed. In rev-vdW-DF2 its top was over 0.1 eV lower (about 14% of a typical barrier) in 24, and that much higher in 11. Only 10 of the lower ones were converged saddles that lead to the products, and those were at most 0.5 eV lower.", "As a test of the program alone, VASP made r²SCAN+rVV10 single points on the same structures for 1099 steps of smaller fragments without spin. Its barriers differed from our DFT code's by a mean 0.004 eV (0.6% of their mean size), and by at most 0.03."], "outcome": "The top is a saddle that was converged on DFT's forces, with a negative curvature along its mode. DFT relaxations from its two sides gave the structures before and after it. Those could stop at 0.05 eV/Å, so either may be a shelf and no true minimum.", "top_above_the_reactants_eV": {"rev-vdW-DF2": 0.52, "r²SCAN+rVV10": 0.58, "optB88-vdW": 0.58, "RPBE": 0.54, "range": "0.06 eV, 11% of their mean size (0.06 eV without RPBE)"}, "reaction_energy_eV": {"rev-vdW-DF2": -0.14, "r²SCAN+rVV10": -0.28, "optB88-vdW": -0.21, "RPBE": -0.18, "range": "0.14 eV, 69% of their mean size (0.14 eV without RPBE)", "signs": "agree"}, "rates": {"about": "By transition-state theory, at kT/h over the highest in free energy of the top and the two sides, with no tunnelling, diffusion or count of equivalent paths. Where two fragments meet, a constant is per site, and is to be multiplied by both coverages. The adsorbate's atoms vibrate harmonically on a rigid slab, with imaginary modes and those under 50 cm⁻¹ raised to that, which understates the entropy of what is loosely bound.", "°C": [200, 300, 400], "forward": {"rev-vdW-DF2_zero_point_change_to_the_top_eV": -0.15, "rev-vdW-DF2_prefactor_over_the_top_at_300_°C_per_s": "3.4e+12", "log10_rate_constant_per_s": {"rev-vdW-DF2": [8.6, 9.3, 9.8], "r²SCAN+rVV10": [7.9, 8.8, 9.4], "optB88-vdW": [7.9, 8.8, 9.4], "RPBE": [8.3, 9.1, 9.6], "range": [0.7, 0.5, 0.4], "range_without_RPBE": [0.7, 0.5, 0.4]}}, "backward": {"rev-vdW-DF2_zero_point_change_to_the_top_eV": 0.04, "rev-vdW-DF2_prefactor_over_the_top_at_300_°C_per_s": "7.6e+12", "log10_rate_constant_per_s": {"rev-vdW-DF2": [5.4, 6.8, 7.7], "r²SCAN+rVV10": [3.3, 5.0, 6.2], "optB88-vdW": [4.1, 5.7, 6.7], "RPBE": [4.8, 6.2, 7.2], "range": [2.1, 1.8, 1.5], "range_without_RPBE": [2.1, 1.8, 1.5]}}}, "in_rev-vdW-DF2": {"apart": {"Hf(N(CH3)2)*": "Hf to 4 Hf and 1 N; N to 1 Hf", "Hf(CH3NCH2)*": "Hf to 4 Hf and 1 N; C to 1 Hf; N to 1 Hf", "H*": "H to 1 Hf"}, "along_the_path": {"before": {"eV_against_the_top_on_the_structures_mesh": -0.51, "parting_C2–H3_Å": 1.1, "bonded": "Hf to 4 Hf and 1 N; N to 1 Hf"}, "top": {"eV_against_the_top_on_the_structures_mesh": 0.0, "parting_C2–H3_Å": 1.49, "bonded": "Hf to 4 Hf and 1 N; N to 1 Hf"}, "after": {"eV_against_the_top_on_the_structures_mesh": -1.01, "parting_C2–H3_Å": 2.74, "bonded": "Hf to 4 Hf and 1 N; H to 1 Hf; N to 1 Hf"}}, "at_the_top": {"bonds_to_the_slab_Å": {"Hf1–N(s)": [2.11], "Hf1–Hf(s)": [3.06, 3.1, 3.13, 3.18], "N6–Hf(s)": [2.25]}, "own_bonds_Å": {"Hf1–C2": 2.4, "Hf1–H3": 1.93, "Hf1–N6": 2.21, "C2–N6": 1.43, "N6–C7": 1.46}, "bader_charge_e": -0.17, "bader_charges_e": {"Hf1": 0.9, "C2": 0.15, "N6": -1.24, "C7": 0.31}, "work_function_eV": {"clean": 2.87, "with_it": 2.79}, "d_band_centre_of_the_bonded_atoms_when_clean_eV": 1.44, "largest_move_of_a_slab_atom_Å": 0.15, "wavenumbers_cm-1": "1131i 67 73 100 127 145 187 215 231 356 394 493 600 884 914 1041 1069 1094 1156 1179 1381 1416 1425 1440 1597 2858 2872 2908 2946 2962", "structure_Å": "Hf1 0.00 0.00 2.07; C2 1.16 -1.90 2.96; H3 -0.14 -1.92 2.22; H4 1.13 -1.75 4.06; H5 1.29 -2.97 2.71; N6 1.98 -0.97 2.25; C7 3.04 -0.33 3.03; H8 3.30 0.63 2.56; H9 3.94 -0.98 3.07; H10 2.72 -0.13 4.07; Hf(s) -2.03 1.11 -0.04; Hf(s) -1.01 -1.99 -0.03; Hf(s) 1.06 2.14 -0.04; Hf(s) 2.09 -0.97 0.00; N(s) 0.04 0.06 -0.04"}}, "run_times": ["a search for a fragment's poses with the learned potential PET-MAD (90 atoms): 448 s on 16 vCPUs (Intel Xeon).", "a search for a step's saddles with the learned potential PET-MAD (90 atoms): 1,144 s on 16 vCPUs (Intel Xeon).", "rev-vdW-DF2 search for a saddle and its ends in our DFT code, with the learned potential PET-MAD choosing the steps (90 atoms): 1,306 s on 16 vCPUs (AMD EPYC).", "rev-vdW-DF2 relaxation of a slab in our DFT code (80 atoms): 41 s on 16 vCPUs (AMD EPYC).", "rev-vdW-DF2 single point on a slab in our DFT code, with a search for lower electronic states, 3 runs (80 to 90 atoms): 50 to 890 s each on 16 vCPUs (AMD EPYC, Intel Xeon).", "r²SCAN+rVV10 single point on a slab in our DFT code, with a search for lower electronic states, 2 runs (80 to 90 atoms): 185 to 349 s each on 16 vCPUs (AMD EPYC, Intel Xeon).", "optB88-vdW single point on a slab in our DFT code, with a search for lower electronic states, 2 runs (80 to 90 atoms): 68 to 124 s each on 16 vCPUs (AMD EPYC).", "RPBE single point on a slab in our DFT code, with a search for lower electronic states, 2 runs (80 to 90 atoms): 60 to 114 s each on 16 vCPUs (AMD EPYC, Intel Xeon).", "searches for saddles and their ends with a learned potential, and not DFT (90 atoms): 27 s on one shared H100.", "rev-vdW-DF2 force constants of an adsorbate by finite differences in our DFT code, 2 runs (90 atoms): 902 to 1,112 s each on 16 vCPUs (AMD EPYC, Intel Xeon)."]}